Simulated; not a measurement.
{"formula": "Sc4SnC2Bi", "space_group": "P-6m2", "property": "Mössbauer parameters", "of": {"nucleus": "119Sn"}, "method": {"name": "r²SCAN", "program": "dft", "known_error": "In our tests its isomer shifts missed 27 measured ones by 0.12 mm/s on average, and its splittings were typically a quarter off, and too large for tin(II)."}, "notes": ["The parameters are for atoms at rest. Velocities are for the γ ray of 23.87 keV. The splitting has the sign of eQVzz, for the excited level's tabulated quadrupole moment Q of −132 mb (Stone, IAEA, INDC(NDS)-0833, 2021).", "The isomer shift is against CaSnO₃ or SnO₂, from the density at the nucleus by a straight line that is fitted to the measured shifts of 27 sites. How well it ranks similar crystals hasn't been tested.", "Spin–orbit coupling is left out, which can move the gradients at and beside Sn and Bi. In our tests it moved some heavy elements' by next to nothing, and Bi's in Bi₂Se₃ by over half."], "structure": {"cell": {"a": 3.412, "c": 14.706}, "sites": [["Sc", "2g", 0, 0, 0.3287], ["Sc", "2h", "1/3", "2/3", 0.1664], ["Sn", "1a", 0, 0, 0], ["C", "2i", "2/3", "1/3", 0.2506], ["Bi", "1d", "1/3", "2/3", 0.5]], "relaxed_in": "r²SCAN", "starting_structure": "a calculated one from the Open Quantum Materials Database"}, "values": {"sites": {"Sn": {"isomer_shift_mm_per_s": 2.21, "quadrupole_splitting_mm_per_s": 3.04, "Vzz_1e21_V_per_m2": -36.6, "asymmetry": 0, "Vzz_axis": "along c"}}}, "ground_state": {"method": "r²SCAN", "program": "dft", "energy_above_hull_meV_per_atom": 0, "magnetic_order": "none"}, "notes_on_the_results": {"notes": ["By Löwdin's projections, Sn's valence shell holds 1.54 s and 2.99 p electrons, of which the p orbital along the axis of Vzz holds 1.34 electrons, and the two across it 0.82 each on average. These counts move charge from anions to cations, so they compare only between sites with like neighbours, and to about 0.03 electron. In our tests such counts followed large changes of a gradient, but not always those of about 10%. In a few test crystals an s electron was worth about +3.6 mm/s of shift, and a p electron −0.4."]}, "run_times": {"this_property": ["r²SCAN single point with electric field gradients (8 atoms, 3,456 k-points): 14 s on 16 vCPUs (AMD EPYC).", "r²SCAN single point with electric field gradients (8 atoms, 1,805 k-points): 26 s on 4 vCPUs (AMD EPYC).", "r²SCAN single point (8 atoms, 900 k-points): 22 s on 4 vCPUs (AMD EPYC).", "Together these used 6.9 vCPU-minutes."]}}